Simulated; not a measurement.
{"formula": "LiCe(BH4)3Cl", "space_group": "I-43m", "property": "orbital make-up of the electronic states", "method": {"name": "r²SCAN, with Löwdin's projections of the states", "program": "our DFT code", "known_error": "In our tests on 61 crystals, our DFT code and VASP agreed within 0.05 eV on a centre and 1 point on a share nine times in ten, but another choice of orbitals often changes a share by 10 to 60% of itself, and typically moves a centre by 0.1 eV, or by 0.3 for an early metal's d and 0.7 for a metal's p."}, "notes": ["Our DFT code projects the states on free atoms' orbitals, made orthogonal by Löwdin's method, and our own script averages over energy, so counts and shares are approximate.", "A shell's centre is the mean energy of the middle 80% of its filled states, over all its element's atoms, and its marks are the means around their 10% and 90% points. Its count includes its share of the bonds, so a formally empty shell has one too.", "Energies are from the valence-band top, and states are counted down to −12 eV, or −17 for Ce 5d, B 2p and Cl 3p. A shell may have gaps between its marks, so its centre is a mean and needn't be a level. Weight in a distant band can pull a mark far out, and the centre too.", "The shares of the highest filled and the lowest empty state are means over any states that are degenerate with them. Those within 0.3 eV can differ, since a flatter band nearby can outweigh that state.", "The rest of the states lies in shells that aren't named, such as most elements' outer s, or in no orbital, as between the atoms. Most metals' empty p shells aren't projected on, so their neighbours' counts and shares take in part of that weight.", "The d shell of Ce is wide enough to take in part of the neighbours' states, so its weight in the filled states can be too high.", "These states are calculated without spin–orbit coupling, which would split Ce 4f.", "The remaining notes are on the crystal's structure and ground state.", "r²SCAN leaves the 4f electron of trivalent Ce at the Fermi level, which can make an insulator a metal. A partly filled 4f shell has several states in r²SCAN, and a calculation can end in one that is up to 0.1 eV per atom above the lowest.", "r²SCAN can choose the wrong magnetic order, or give one to a crystal that really has none."], "caution": "The crystal's structure or ground state is in some doubt; see the notes after the results.", "values": {"filled_shells": {"Ce 5d": {"electrons_per_atom": 1.6, "centre_eV": null, "lower_mark_eV": null, "upper_mark_eV": -3.4}, "Ce 4f": {"electrons_per_atom": 1.2, "centre_eV": -0.34, "lower_mark_eV": -3.3, "upper_mark_eV": 0.0}, "B 2p": {"electrons_per_atom": 2.7, "centre_eV": -3.63, "lower_mark_eV": -4.4, "upper_mark_eV": -3.1}, "H 1s": {"electrons_per_atom": 0.9, "centre_eV": -4.74, "lower_mark_eV": -8.9, "upper_mark_eV": -3.1}, "Cl 3p": {"electrons_per_atom": 5.5, "centre_eV": -4.1, "lower_mark_eV": -5.0, "upper_mark_eV": -3.2}}, "shares_within_0.3_eV_of_the_valence_band_top_percent": {"Ce 4f": 97, "H 1s": 1, "Cl 3p": 1, "the rest": 1}, "shares_within_0.3_eV_of_the_conduction_band_bottom_percent": {"Ce 4f": 99}, "shares_of_the_highest_filled_state_percent": {"Ce 4f": 97, "H 1s": 1, "Cl 3p": 1, "Ce 5d": 1}, "shares_of_the_lowest_empty_state_percent": {"Ce 4f": 98, "Ce 5d": 1}, "other_spins_edge_below_the_valence_band_top_eV": 2.8, "other_spins_edge_above_the_conduction_band_bottom_eV": 0.86, "top_and_bottom_have_opposite_spins": false}, "structure": {"cell": {"a": 11.734}, "sites": [["Li", "2a", 0, 0, 0], ["Li", "6b", 0, 0.5, 0.5], ["Ce", "8c", 0.1521, 0.1521, 0.1521], ["B", "24g", 0.1215, 0.1215, 0.3684], ["H", "24g", 0.1139, 0.1139, 0.4704], ["H", "24g", 0.194, 0.194, 0.3458], ["H", "48h", 0.0321, 0.1521, 0.3226], ["Cl", "8c", 0.3933, 0.3933, 0.3933]], "relaxed_in": "r²SCAN", "starting_structure": "a calculated one from the Open Quantum Materials Database"}, "ground_state": {"method": "r²SCAN", "program": "our DFT code", "energy_above_hull_meV_per_atom": 27, "magnetic_order": "ferromagnetic", "kind_of_order_is_decided_in_this_method": false}, "notes_on_the_results": {"notes": ["Part of Ce 5d lies far down, among the s bands, which pull its lower mark down to −9.6 eV, and can pull its centre too, which comes out at −4.80 eV, so neither is given as a value.", "The remaining notes are on the crystal's structure and ground state.", "The magnetic order is undecided, since the lowest states are too close to rank with confidence.", "Beside the open 4f shell of trivalent Ce, the gap in r²SCAN usually opens at the 4f levels, and one of this size was typically a third of HSE06's in our tests."]}, "run_times": {"this_property": ["Our DFT code, r²SCAN single point with density of states (72 atoms, 4×4×4 k-mesh, 7×7×7 k-mesh for the density of states, spin-polarised): 86 s on 16 vCPUs (AMD EPYC)."]}}